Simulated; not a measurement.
{"material": "amorphous SiO₂/largely crystalline HfO₂ with an oxide layer of 75% Ce and 25% Ac", "family": "dipole layers between amorphous silica and largely crystalline hafnia", "design": {"dopant": "Ac", "codopant": "Ce", "share": 75}, "added_cations_1e14_per_cm2": {"Ac": 1.81, "Ce": 5.44}, "method": "Learned potentials made this structure. NEP89 quenched the two films, and PET-MAD relaxed them, and then, with every mass set to 25 u, melted the middle of the stack at 5000 K, held it at 3200 K for 4.5 ps, cooled it to 1400 K in 9 ps and then to 100 K, and relaxed it. r²SCAN at 500 eV (PAW, Γ point, dipole correction) then relaxed it for up to 12 steps, towards 0.12 eV/Å. Atoms tagged 0 stayed where the potentials put them, and those tagged 2 moved as one body. The undoped stacks' and crystalline oxides' values were calculated beforehand in the DFT code, with the same PAW files. A threshold shift is the vacuum step of a blank, which is the same stack with a layer of HfO₂, less this stack's.", "check_against_measurements": "This method missed its check: for six elements, differences between mean shifts were 0.32 V off, where 0.25 was allowed and predicting no change gives 0.44. That supports a large change's direction, and not its size. The other quantities are unchecked. No measured shift was compared for Ac. No measured shift was compared for Ce.", "limits": "There is no silicon channel, gate metal or fixed charge, and the layer was put at the interface by hand. The potentials have no explicit long-range electrostatics. PET-MAD's energies favour large dipoles more than r²SCAN's do, so it probably exaggerates differences between layers. The slab's free faces can set its gap. The melt's height is fixed by an assumed volume for each oxide, which the added thickness mostly repeats.", "note": "This is one small glass. Its step scatters from glass to glass by 0.6 to 1.2 V, depending on the layer, so only the mean of many is a prediction. A state's shares are as the DFT code divides it among the atoms, and another division would give other shares.", "zero_of_the_shifts": "The blank only adds HfO₂ to HfO₂, which should shift nothing, yet its vacuum step lies 0.26 ± 0.05 V from that of the stack with no layer, for an unknown cause. So the zero of these shifts is unsure by about that much, and those from the blank were mostly more negative than the measured ones.", "threshold_shift_of_all_cells_V": {"mean": -0.595, "standard_error": 0.069, "cells": 121, "mean_from_the_stack_with_no_layer": -0.328}, "r2SCAN": {"vacuum_step_hafnia_less_silica_eV": -1.369, "slab_gap_eV": 1.38, "highest_filled_state_shares": {"Si": 0.0, "O": 0.93, "Hf": 0.05, "Ce": 0.02, "Ac": 0.0}, "lowest_empty_state_shares": {"Si": 0.0, "O": 0.03, "Hf": 0.0, "Ce": 0.96, "Ac": 0.0}, "threshold_shift_V": -0.41, "largest_force_left_eV_per_angstrom": 0.128, "dopants": {"Ac": {"effective_coordination_number": 5.22, "oxygen_bond_angstrom": 2.5, "share_of_its_oxygens_on_Si": 0.5, "share_of_its_oxygens_on_Hf": 0.5}, "Ce": {"effective_coordination_number": 4.89, "oxygen_bond_angstrom": 2.223, "share_of_its_oxygens_on_Si": 0.4, "share_of_its_oxygens_on_Hf": 0.52}}, "Si_O_Si_bridges": 41, "oxygens_on_one_Si": 14, "O_O_bonds": 0}, "structure_from_the_learned_potentials": {"cell_angstrom": [10.5, 10.5, 30.0], "elements": "Si O O Si O O O O O O O O O O Si O O O O Si O Si O Si O O O Si O O Si O Si Si O O O O O Si O O Si Si Si Si Si O O O O O O Si Si O O O Si Si Si Si O O O O O O Si Si O O O O O Hf O O Hf Hf O O O Hf Hf O Hf O Hf O O Hf O O O O O O O O O O Hf Hf O Hf O Hf Hf Hf O O Hf O O O O O O O O Hf O O O O O O Hf O O Hf O Hf Hf O Hf O Hf Hf Hf O O O Ce O O O Ac Ac O O O O O Ce Ce Ce Ce O O O O O O O Ce", "tags": "01100000110010110111111101010010011001101110101111100110110000110000011012222112121222122211122222122121112111112111221112112121122211112221212211111111111111111111111", "positions_angstrom": [[5.218, 5.362, 8.148], [1.556, 9.362, 18.768], [9.494, 3.144, 9.111], [4.324, 3.213, 6.259], [1.137, 1.319, 6.074], [6.629, 0.207, 6.277], [0.399, 10.289, 8.229], [4.559, 6.758, 7.589], [0.992, 4.856, 9.445], [3.869, 1.924, 12.64], [2.836, 3.386, 5.617], [2.194, 7.564, 6.804], [0.756, 8.196, 10.206], [7.838, 1.337, 8.394], [1.876, 3.46, 9.464], [9.213, 5.414, 10.361], [4.456, 1.588, 6.387], [9.009, 9.388, 9.761], [7.4, 5.09, 12.288], [8.863, 10.156, 11.169], [5.319, 5.442, 9.751], [4.512, 9.711, 9.572], [3.949, 10.461, 10.885], [7.534, 3.445, 12.214], [0.028, 6.51, 5.656], [1.247, 8.443, 13.618], [10.154, 7.907, 7.81], [8.444, 6.124, 11.576], [5.563, 3.87, 5.383], [4.366, 4.037, 7.681], [3.548, 0.329, 12.432], [4.326, 9.26, 6.436], [7.028, 4.199, 6.084], [9.909, 4.697, 9.135], [4.16, 9.881, 13.573], [3.38, 8.829, 8.801], [7.637, 2.713, 6.293], [5.668, 8.682, 10.026], [4.224, 3.63, 14.602], [1.472, 2.885, 6.353], [3.306, 3.891, 10.028], [9.544, 6.478, 12.701], [6.632, 8.434, 11.274], [0.607, 7.782, 6.486], [8.39, 8.54, 16.4], [0.201, 0.11, 6.607], [0.724, 9.923, 13.283], [4.636, 4.465, 12.162], [4.5, 8.607, 16.476], [9.099, 1.212, 10.802], [7.244, 7.918, 17.409], [1.792, 2.91, 7.945], [9.182, 0.542, 6.296], [4.096, 5.079, 10.784], [8.38, 2.147, 9.685], [9.522, 5.233, 7.706], [7.345, 2.972, 10.647], [1.26, 2.44, 10.544], [10.381, 8.952, 9.042], [7.81, 1.194, 6.792], [5.103, 0.162, 6.829], [3.623, 8.076, 7.375], [1.883, 0.323, 12.5], [7.368, 9.835, 11.692], [5.194, 0.178, 8.436], [0.514, 9.245, 5.772], [6.644, 5.122, 7.38], [0.252, 3.848, 5.88], [9.777, 5.136, 6.118], [4.754, 3.194, 13.158], [9.949, 9.822, 12.288], [8.309, 4.967, 5.397], [0.622, 1.632, 20.075], [5.353, 8.472, 22.793], [5.354, 5.752, 22.608], [1.856, 7.007, 24.19], [1.856, 5.753, 22.608], [2.781, 2.503, 16.874], [8.985, 5.713, 20.36], [5.351, 1.752, 24.182], [5.89, 6.335, 15.549], [3.601, 0.458, 24.546], [8.542, 7.66, 15.087], [7.102, 9.589, 23.079], [0.104, 4.344, 23.096], [1.85, 3.227, 22.8], [8.177, 1.134, 17.537], [7.1, 2.899, 24.616], [8.85, 1.752, 24.184], [8.853, 3.23, 22.803], [8.88, 10.196, 19.029], [1.822, 5.658, 20.448], [6.883, 9.989, 20.963], [7.102, 8.153, 24.612], [1.846, 0.503, 22.595], [8.857, 5.758, 22.614], [8.85, 0.505, 22.595], [1.855, 8.474, 22.792], [3.003, 6.567, 14.241], [0.101, 2.898, 24.617], [5.351, 0.501, 22.594], [6.143, 0.04, 18.48], [3.603, 4.342, 23.088], [2.052, 0.162, 20.326], [3.333, 6.261, 16.947], [5.014, 5.996, 20.536], [3.605, 8.155, 24.611], [5.231, 6.813, 17.327], [6.956, 3.728, 18.874], [7.078, 8.871, 19.289], [3.316, 6.95, 20.433], [1.993, 4.54, 18.826], [5.354, 7.005, 24.191], [2.422, 10.402, 16.174], [3.635, 4.491, 20.952], [3.611, 0.593, 18.731], [7.1, 0.457, 24.551], [3.606, 5.71, 24.563], [3.732, 9.72, 20.991], [8.51, 7.681, 20.072], [0.118, 9.734, 20.956], [3.604, 9.59, 23.075], [5.525, 2.505, 19.722], [0.049, 4.596, 21.024], [7.104, 5.71, 24.569], [8.983, 3.205, 12.904], [8.854, 8.476, 22.801], [0.333, 6.76, 19.654], [9.38, 1.004, 20.567], [5.354, 3.226, 22.797], [0.111, 5.711, 24.572], [1.85, 1.752, 24.183], [3.325, 1.764, 20.797], [5.129, 0.642, 20.41], [1.136, 1.494, 16.047], [7.083, 4.828, 20.849], [0.105, 9.592, 23.077], [0.098, 0.457, 24.552], [8.856, 7.008, 24.197], [10.309, 8.608, 19.203], [7.103, 4.344, 23.094], [5.895, 7.759, 12.514], [3.601, 2.899, 24.612], [0.108, 8.155, 24.61], [3.376, 3.06, 19.086], [9.976, 1.712, 17.04], [7.984, 10.107, 16.246], [5.303, 5.057, 18.647], [8.981, 5.449, 14.882], [1.676, 8.014, 16.164], [6.352, 2.825, 13.134], [1.155, 2.988, 14.716], [7.016, 2.682, 17.14], [0.662, 5.753, 15.682], [3.204, 6.389, 11.086], [0.655, 2.687, 12.554], [2.564, 4.665, 15.528], [1.258, 6.783, 11.835], [4.749, 7.681, 14.205], [9.851, 8.399, 17.199], [8.473, 5.012, 18.598], [5.61, 7.561, 19.357], [1.242, 4.686, 12.515], [0.323, 0.352, 14.533], [8.228, 2.173, 19.474], [7.746, 7.356, 10.855], [4.378, 0.291, 16.814]]}, "structure_after_r2SCAN": {"cell_angstrom": [10.5, 10.5, 30.0], "elements": "Si O O Si O O O O O O O O O O Si O O O O Si O Si O Si O O O Si O O Si O Si Si O O O O O Si O O Si Si Si Si Si O O O O O O Si Si O O O Si Si Si Si O O O O O O Si Si O O O O O Hf O O Hf Hf O O O Hf Hf O Hf O Hf O O Hf O O O O O O O O O O Hf Hf O Hf O Hf Hf Hf O O Hf O O O O O O O O Hf O O O O O O Hf O O Hf O Hf Hf O Hf O Hf Hf Hf O O O Ce O O O Ac Ac O O O O O Ce Ce Ce Ce O O O O O O O Ce", "tags": "01100000110010110111111101010010011001101110101111100110110000110000011012222112121222122211122222122121112111112111221112112121122211112221212211111111111111111111111", "positions_angstrom": [[5.218, 5.362, 8.148], [0.767, 9.304, 18.546], [9.422, 3.162, 9.191], [4.324, 3.213, 6.259], [1.137, 1.319, 6.074], [6.629, 0.207, 6.277], [0.399, 10.289, 8.229], [4.559, 6.758, 7.589], [0.892, 4.82, 9.54], [3.724, 1.972, 12.399], [2.836, 3.386, 5.617], [2.194, 7.564, 6.804], [0.718, 8.204, 10.23], [7.838, 1.337, 8.394], [1.816, 3.446, 9.468], [9.0, 5.485, 10.254], [4.456, 1.588, 6.387], [8.956, 9.386, 9.681], [7.249, 5.103, 12.22], [8.759, 10.134, 11.089], [5.29, 5.431, 9.757], [4.544, 9.674, 9.538], [4.013, 10.357, 10.899], [7.328, 3.452, 12.14], [0.028, 6.51, 5.656], [1.077, 8.619, 13.732], [10.154, 7.907, 7.81], [8.369, 6.112, 11.579], [5.563, 3.87, 5.383], [4.366, 4.037, 7.681], [3.432, 0.377, 12.321], [4.326, 9.26, 6.436], [7.028, 4.199, 6.084], [9.824, 4.712, 9.153], [3.948, 10.086, 13.632], [3.38, 8.829, 8.801], [7.637, 2.713, 6.293], [5.718, 8.629, 9.898], [3.894, 3.484, 14.496], [1.472, 2.885, 6.353], [3.251, 3.89, 9.998], [9.543, 6.291, 12.666], [6.522, 8.503, 11.276], [0.607, 7.782, 6.486], [7.709, 8.39, 16.157], [0.201, 0.11, 6.607], [0.598, 10.003, 13.115], [4.499, 4.541, 12.155], [3.842, 8.574, 16.338], [9.045, 1.211, 10.815], [6.529, 7.858, 17.191], [1.792, 2.91, 7.945], [9.182, 0.542, 6.296], [4.012, 5.105, 10.73], [8.304, 2.141, 9.697], [9.522, 5.233, 7.706], [7.183, 2.924, 10.595], [1.217, 2.385, 10.516], [10.381, 8.952, 9.042], [7.81, 1.194, 6.792], [5.103, 0.162, 6.829], [3.623, 8.076, 7.375], [1.785, 0.254, 12.25], [7.24, 9.934, 11.606], [5.194, 0.178, 8.436], [0.514, 9.245, 5.772], [6.644, 5.122, 7.38], [0.252, 3.848, 5.88], [9.777, 5.136, 6.118], [4.555, 3.204, 13.069], [9.823, 9.67, 12.183], [8.309, 4.967, 5.397], [-0.212, 1.542, 19.84], [4.549, 8.412, 22.555], [4.55, 5.693, 22.37], [1.052, 6.948, 23.952], [1.051, 5.694, 22.37], [2.252, 2.459, 16.634], [8.192, 5.641, 20.119], [4.547, 1.692, 23.944], [5.159, 6.297, 15.361], [2.797, 0.399, 24.308], [7.814, 7.45, 14.88], [6.298, 9.53, 22.84], [-0.701, 4.285, 22.858], [1.046, 3.167, 22.562], [7.516, 1.031, 17.244], [6.295, 2.839, 24.378], [8.046, 1.692, 23.946], [8.048, 3.17, 22.565], [8.111, 10.113, 18.75], [1.022, 5.543, 20.212], [6.127, 9.957, 20.715], [6.298, 8.094, 24.374], [1.042, 0.444, 22.357], [8.052, 5.698, 22.376], [8.045, 0.445, 22.357], [1.05, 8.414, 22.554], [2.666, 6.593, 13.759], [-0.704, 2.839, 24.379], [4.547, 0.441, 22.356], [5.359, -0.044, 18.22], [2.798, 4.282, 22.85], [1.257, 0.134, 20.09], [2.709, 6.143, 16.704], [4.236, 5.906, 20.298], [2.8, 8.096, 24.373], [4.555, 6.747, 17.158], [6.229, 3.608, 18.604], [6.325, 8.815, 19.054], [2.53, 6.825, 20.042], [1.15, 4.37, 18.63], [4.549, 6.946, 23.953], [1.772, 10.453, 15.96], [2.853, 4.42, 20.724], [2.84, 0.537, 18.496], [6.295, 0.398, 24.313], [2.802, 5.651, 24.325], [2.921, 9.65, 20.756], [7.739, 7.614, 19.848], [-0.686, 9.658, 20.727], [2.799, 9.53, 22.836], [4.79, 2.406, 19.464], [-0.765, 4.522, 20.794], [6.3, 5.651, 24.33], [8.774, 3.211, 12.823], [8.05, 8.417, 22.562], [-0.443, 6.67, 19.421], [8.563, 0.899, 20.332], [4.549, 3.166, 22.559], [-0.693, 5.652, 24.334], [1.045, 1.692, 23.945], [2.548, 1.709, 20.538], [4.325, 0.569, 20.173], [0.558, 1.604, 15.861], [6.312, 4.727, 20.603], [-0.7, 9.532, 22.838], [-0.706, 0.397, 24.314], [8.052, 6.949, 23.959], [9.528, 8.517, 18.998], [6.298, 4.284, 22.856], [5.574, 7.963, 12.43], [2.796, 2.84, 24.374], [-0.697, 8.095, 24.372], [2.688, 3.056, 18.817], [9.317, 1.615, 16.754], [7.343, 9.978, 15.972], [4.567, 4.956, 18.419], [8.69, 5.247, 14.812], [1.152, 8.041, 16.228], [6.159, 2.852, 13.092], [0.471, 3.223, 14.702], [6.262, 2.527, 16.887], [0.332, 5.9, 15.348], [3.077, 6.4, 10.941], [0.427, 2.671, 12.45], [2.153, 4.756, 15.024], [1.232, 6.786, 11.934], [4.379, 7.835, 14.089], [9.145, 8.257, 16.99], [7.71, 4.937, 18.335], [4.898, 7.473, 19.171], [1.317, 4.551, 12.58], [0.099, 0.746, 14.045], [7.492, 2.084, 19.181], [7.718, 7.463, 11.091], [3.73, 0.352, 16.601]]}, "run_times": ["melt and quench of 2 cells with the learned potential PET-MAD, 64 runs (167 atoms): 2,176 to 5,663 s each on 4 vCPUs (AMD EPYC, Intel Xeon).", "r²SCAN relaxation, 126 runs (167 atoms): 623 to 8,731 s each on 16 vCPUs (AMD EPYC, Intel Xeon).", "HSE06 single point, 4 runs (167 atoms): 1,169 to 1,828 s each on 16 vCPUs (AMD EPYC, Intel Xeon).", "r²SCAN relaxation, with no result as it passed its time limit: 21,604 s on 16 vCPUs (Intel Xeon)."]}